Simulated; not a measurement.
{"formula": "Ca4ScIn5", "space_group": "P4/mmm", "property": "Bader charges", "method": {"name": "r²SCAN, with Bader's analysis of the density", "program": "our DFT code", "known_error": "In our tests on over 100 crystals, our DFT code's and VASP's mean charges of an element differed by 0.01 e in the median, and by about 0.3 e at most, in perchlorates, where our DFT code's match a calculation with all the electrons."}, "notes": ["Sites are numbered by element in the order of the structure's list, and are given only where an element's atoms differ by 0.05 e or more.", "A Bader charge is not an oxidation state: in a salt it's usually smaller, and in an alloy it also counts how the atoms share the space.", "Our own script averages the atoms' charges, and gives any maximum of the density on a bond between two like atoms of a non-metal or metalloid to those atoms.", "Electrons between the atoms, as in an electride, count as an atom's unless the density has a maximum there."], "values": {"mean_charges_e": {"Ca": 1.3, "Sc": 1.36, "In": -1.32}, "charges_of_unlike_sites_e": {"In1": -1.28, "In2": -1.31, "In3": -1.34}, "mean_basin_volumes_Å3": {"Ca": 15.4, "Sc": 14.1, "In": 38.8}}, "structure": {"cell": {"a": 3.759, "c": 19.101}, "sites": [["Ca", "2g", 0, 0, 0.1908], ["Ca", "2g", 0, 0, 0.3967], ["Sc", "1a", 0, 0, 0], ["In", "1d", 0.5, 0.5, 0.5], ["In", "2h", 0.5, 0.5, 0.0849], ["In", "2h", 0.5, 0.5, 0.2938]], "relaxed_in": "r²SCAN", "starting_structure": "a calculated one from the Alexandria database"}, "ground_state": {"method": "r²SCAN", "program": "our DFT code", "energy_above_hull_meV_per_atom": 20, "magnetic_order": "none"}, "run_times": {"this_property": ["Our DFT code, r²SCAN single point with Bader charges (10 atoms, 507 k-points): 17 s on 4 vCPUs (AMD EPYC)."]}}